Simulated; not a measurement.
{"formula": "Zr6NiGa2", "space_group": "P-62m", "property": "a calculation that gave no result", "of": {"calculation": "magnetocrystalline anisotropy", "settings": {"functional": "r2SCAN", "self-consistent": false}}, "method": {"name": "magnetocrystalline anisotropy, for the crystal as relaxed in r²SCAN", "program": "dft"}, "caution": "The crystal's structure or ground state is in some doubt; see the notes after the results.", "structure": {"cell": {"a": 7.804, "c": 3.401}, "sites": [["Zr", "3f", 0.4053, 0, 0], ["Zr", "3g", 0.7474, 0, 0.5], ["Ni", "1a", 0, 0, 0], ["Ga", "2d", "1/3", "2/3", 0.5]], "relaxed_in": "r²SCAN", "starting_structure": "a calculated one from the Materials Project"}, "ground_state": {"method": "r²SCAN", "program": "dft", "energy_above_hull_meV_per_atom": 11, "magnetic_order": "ferromagnetic", "kind_of_order_is_decided_in_this_method": false}, "notes_on_the_results": {"notes": ["The anisotropy is not settled, since the spins' response to spin–orbit coupling could not be solved.", "The remaining notes are on the crystal's structure and ground state.", "The magnetic order is undecided, since the lowest states are too close to rank with confidence. DFT often gives a metal weak moments that the real one lacks, so this one's may not be real."]}, "run_times": {"this_calculation": ["r²SCAN single point with force-theorem magnetic anisotropy, stopped by an error (9 atoms, 275 k-points, spin-polarised): 67 s on 16 vCPUs (AMD EPYC)."]}}